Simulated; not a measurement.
{"formula": "NaMg(SO4)F·2H2O", "space_group": "P2_1/m", "property": "large polarons", "method": {"name": "r²SCAN, by Fröhlich's model and Feynman's solution of it, from the band masses, the Born charges and the vibrations at Γ", "program": "dft", "known_error": "In our tests on six simple semiconductors and halides, the electrons' coupling lay within 20% of the value that follows from measurements in five (listed by Devreese, arXiv:cond-mat/0004497) and was half of it in CuCl (whose measured phonon we took from memory), and holes, edges of d or f bands and compounds of Pb, Bi or Po weren't tested."}, "notes": ["Masses are in electron masses, at the polar phonons' energy from each band edge, and α is the Fröhlich coupling. The model leaves out short-range forces, which can trap a carrier whatever its α.", "Here k is in the reciprocal vectors of the cell that is given.", "The remaining notes are on the crystal's structure and ground state.", "The gap in r²SCAN is typically 20 to 30% too narrow, by our tests."], "caution": "Some of these results are doubtful; see the notes after them.", "structure": {"cell": {"a": 5.687, "b": 7.201, "c": 7.171, "beta": 113.2}, "sites": [["Na", "2e", 0.37, 0.25, 0.8051], ["Mg", "2a", 0, 0, 0], ["H", "4f", 0.3006, 0.5942, 0.3748], ["H", "4f", 0.4277, 0.0708, 0.3071], ["S", "2e", 0.8518, 0.25, 0.3072], ["O", "2e", 0.1123, 0.25, 0.4599], ["O", "2e", 0.6636, 0.25, 0.4077], ["O", "4f", 0.2019, 0.5825, 0.8245], ["O", "4f", 0.33, 0.5441, 0.2595], ["F", "2e", 0.118, 0.25, 0.9823]], "relaxed_in": "r²SCAN", "starting_structure": "a measured one from the Crystallography Open Database"}, "values": {"electron_frohlich_coupling": 3.24, "electron_polaron_binding_meV": 208, "electron_polaron_mass_m_e": 1.0, "hole_frohlich_coupling": 12.2, "hole_polaron_binding_meV": null, "hole_polaron_mass_m_e": null, "mean_longitudinal_polar_phonon_meV": 62}, "ground_state": {"method": "r²SCAN", "program": "dft", "energy_above_hull_meV_per_atom": 0, "magnetic_order": "none"}, "notes_on_the_results": {"notes": ["ε∞ is 2.23 and ε₀ is 5.93, and 1/ε∞ − 1/ε₀, as a mean over directions, is 0.278. The longitudinal polar modes that screen most lie between 19 and 142 meV. One mean stands for them only roughly.", "Electrons, at Γ: the conductivity mass is 0.53, and α uses ⟨√m⟩² = 0.53. Summed over the polar modes, α is 3.24, and with a mean phonon of 62 meV the length √(ħ/2mω) is 10.9 Å. The polaron is bound by 208 meV, and its mass is 1.0.", "Holes, at the zone-boundary point k = (0, 0, 0.5): the conductivity mass is 7.0, and α uses ⟨√m⟩² = 7.8. Summed over the polar modes, α is 12.22, and with a mean phonon of 63 meV the length √(ħ/2mω) is 2.8 Å. The polaron is bound by 1170 meV, and its mass is 4900. With the band's anisotropy, the coupling is taken to add to the polaron's mass as α = 14.55 would in a round band. By direction and band, the masses run from about 3.9 to 19 or more, so one mass stands for them only roughly. The polaron's binding and mass count as no value, since so strongly coupled a carrier may well trap itself and hop, which a large polaron's model doesn't describe."]}, "run_times": {"this_property": ["r²SCAN DFPT Γ-point phonons, permittivity and Born charges with their ground state (28 atoms, 40 k-points, further k-points of its own for the field's response): 49 s on 16 vCPUs (AMD EPYC).", "r²SCAN single point with band energies, 2 runs (28 atoms, 40 k-points, bands at 105 k-points): 13 to 14 s each on 16 vCPUs (AMD EPYC).", "Together these used 20 vCPU-minutes."]}}